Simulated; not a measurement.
{"material": "Cu(111) on Y₂Si₂O₇(111) (thortveitite structure)", "family": "metal films on oxides and halides", "design": {"metal": "Cu(111)", "substrate": "Y2Si2O7(111)"}, "interface": "Cu(111) on Y₂Si₂O₇(111) (thortveitite structure)", "metal_structure": "fcc", "model": "A clean film on a clean face, at 0 K. It is strained to a common cell with at least six of its atoms to a layer, and never to a smaller one or a multiple of that, even where the two lattices match, so it usually meets the face at many different sites. The work of adhesion is the work to part them, or twice the metal's surface energy if that is less. The contact angle follows from it by the Young–Dupré equation.", "method": "r²SCAN+rVV10 with PAW at 450 eV, in the DFT code. The learned potential PET-MAD searched for the face's reconstruction and the film's placing, and DFT relaxed the lowest that it found, with the ceramic's lower half held and the film's outer layers rigid. There is no dipole correction. Each material's crystal and surface energy, and an insulator's band edges, were calculated once beforehand, and aren't among this design's timed runs.", "check_against_measurements": {"summary": "The work of adhesion was compared with published wetting, mostly read at second hand (Harding 1970, Ogino 1973, Li 1992, Gladkikh 2015, and others). Nearly all is of liquid drops, whose works were divided by 0.78, the median ratio of the liquids' measured tensions to the calculated surface energies. On 46 pairs, changes were 0.73 J/m² off, against 0.84 for predicting none, but changes of substrate alone were no better than predicting none, and Fe, Co and Ni on silica came out about 1 J/m² too low. So the least change is supported only for a change of metal. A single contact angle, fitted to all pairs, does better, at 0.60. Pairs that reacted in the laboratory were left out, though some are allowed here, such as Ti on MgO. The angle was not scored, and the height and the barrier are unchecked. Three pairs that were found later, on Y₂O₃ and BaTiO₃, were missed by 0.4 to 0.6 J/m², and leave those figures nearly as they are. Only 16 of the listed crystals were compared, so the rest are unchecked, as are films of Sb, Bi and compounds.", "properties": {"work of adhesion": {"bar": "missed, with an error in a change of 0.73 J/m² where at most 0.45 was allowed, and 73% of signs right where 80% were needed", "least_change_taken_as_resolved": "0.8 J/m²"}}, "failed": {"a work of adhesion's change between two substrates": "an error in a change of 0.68 J/m², against a bar of 0.45 and 0.60 for predicting no change"}}, "work_of_adhesion_J_per_m2": 0.75, "work_to_part_J_per_m2": 0.75, "work_to_part_before_sides_relax_J_per_m2": 0.96, "work_to_part_by_PET_MAD_J_per_m2": 0.52, "given_back_as_sides_relax_J_per_m2": {"film": 0.09, "ceramic": 0.12}, "contact_angle_degrees": 127, "metal_surface_energy_J_per_m2": 1.85, "ceramic_surface_energy_mean_of_both_faces_J_per_m2": 1.54, "first_layer_above_highest_ceramic_atom_angstrom": 1.99, "first_layer_to_nearest_ceramic_atom": {"Cu–O": {"least_angstrom": 2.12, "mean_angstrom": 2.87, "film_atoms": 16, "film_atoms_near_the_least": 4, "near_means_within_angstrom": 0.35}, "Cu–Y": {"least_angstrom": 2.84, "mean_angstrom": 3.59, "film_atoms": 16, "film_atoms_near_the_least": 2, "near_means_within_angstrom": 0.35}, "Cu–Si": {"least_angstrom": 3.13, "mean_angstrom": 3.82, "film_atoms": 16, "film_atoms_near_the_least": 4, "near_means_within_angstrom": 0.35}}, "in_the_top_angstrom_of_a_cell_of_the_bare_face": "3 O, 1 Y and 1 Si", "area_angstrom2": 87.5, "film_principal_strains": [0.0178, -0.0216], "angle_as_laid_between_film_shortest_in_plane_bond_and_face_shortest_repeat_degrees": 11.3, "k_mesh": [3, 3, 1], "electron_barrier_with_HSE06_edges_eV": 2.68, "ceramic_HSE06_gap_on_its_mesh_eV": 6.62, "barrier_range_over_the_middle_atoms_eV": 0.56, "barrier_definition": "The bulk's HSE06 conduction edge, lined up on the electrostatic potential at the slab's middle atoms, less the slab's r²SCAN+rVV10 Fermi level. The range is the span of those atoms' line-ups. That span is between single sites of a thin, relaxed slab, and isn't the mean's error. In 173 test designs the innermost atoms alone moved the mean by at most about 0.25 eV.", "bulk_HSE06_and_r2SCAN_edges_seconds_on_16_CPUs": 20, "crystals": ["Y₂Si₂O₇ is indexed in C2/m, with a = 6.875 Å, b = 8.963 Å, c = 4.717 Å, β = 101.7°, as DFT relaxed it. It started from the Crystallography Open Database's entry 2013549, which PET-MAD relaxed first."], "structure_relaxed_by_PET_MAD": {"cell_angstrom": [[4.769, 7.744, 0.0], [-6.528, 7.744, 0.0], [0.0, 0.0, 27.877]], "elements": ["O", "O", "Y", "Y", "O", "O", "Si", "Si", "O", "O", "O", "O", "O", "O", "Si", "Si", "O", "O", "Y", "Y", "O", "O", "O", "O", "Y", "Y", "O", "O", "Si", "Si", "O", "O", "O", "O", "O", "O", "Si", "Si", "O", "O", "Y", "Y", "O", "O", "O", "O", "Y", "Y", "O", "O", "Si", "Si", "O", "O", "O", "O", "O", "O", "Si", "Si", "O", "O", "Y", "Y", "O", "O", "Cu", "Cu", "Cu", "Cu", "Cu", "Cu", "Cu", "Cu", "Cu", "Cu", "Cu", "Cu", "Cu", "Cu", "Cu", "Cu", "Cu", "Cu", "Cu", "Cu", "Cu", "Cu", "Cu", "Cu", "Cu", "Cu", "Cu", "Cu", "Cu", "Cu", "Cu", "Cu", "Cu", "Cu", "Cu", "Cu", "Cu", "Cu", "Cu", "Cu", "Cu", "Cu", "Cu", "Cu", "Cu", "Cu", "Cu", "Cu", "Cu", "Cu", "Cu", "Cu", "Cu", "Cu", "Cu", "Cu", "Cu", "Cu", "Cu", "Cu", "Cu", "Cu", "Cu", "Cu"], "positions_angstrom": [[1.172, 7.568, 5.5], [-4.476, 7.568, 5.5], [1.743, 5.251, 6.072], [-3.905, 5.251, 6.072], [0.054, 3.976, 5.797], [-0.826, 11.721, 5.797], [-3.348, 8.263, 6.473], [2.3, 8.263, 6.473], [-2.454, 6.92, 6.782], [3.194, 6.92, 6.782], [-2.076, 9.35, 6.3], [-1.197, 1.606, 6.3], [-3.368, 11.599, 6.63], [-2.489, 3.855, 6.63], [-1.887, 11.01, 6.777], [-1.007, 3.266, 6.777], [-4.32, 8.92, 7.596], [1.328, 8.92, 7.596], [-0.486, 7.64, 7.173], [-6.134, 7.64, 7.173], [0.812, 6.021, 7.923], [-4.836, 6.021, 7.923], [-0.431, 3.315, 8.317], [-1.31, 11.06, 8.317], [1.426, 2.353, 9.202], [0.546, 10.097, 9.202], [-1.005, 8.388, 9.217], [-0.126, 0.644, 9.217], [1.464, 5.828, 9.404], [-4.184, 5.828, 9.404], [2.34, 4.454, 9.479], [-3.308, 4.454, 9.479], [2.429, 7.075, 9.834], [-3.219, 7.075, 9.834], [-3.132, 9.656, 10.284], [2.52, 9.652, 10.26], [-2.239, 8.294, 10.277], [3.412, 8.293, 10.277], [0.191, 5.724, 10.434], [-0.68, 13.472, 10.446], [-2.215, 11.727, 10.268], [-1.34, 3.973, 10.274], [0.44, 2.993, 11.268], [-0.451, 10.717, 11.268], [-1.614, 8.047, 11.778], [4.074, 8.053, 11.768], [-0.334, 6.412, 12.471], [-1.184, 14.155, 12.484], [-2.96, 12.818, 12.013], [-2.121, 5.085, 11.978], [0.877, 3.083, 12.835], [0.07, 10.755, 12.811], [-4.323, 10.01, 13.12], [1.474, 10.058, 13.004], [1.232, 4.699, 13.235], [0.331, 12.379, 13.267], [1.701, 7.08, 12.734], [-3.914, 7.019, 12.879], [2.528, 5.716, 13.066], [-3.106, 5.622, 13.132], [-1.042, 10.2, 13.849], [-0.346, 2.714, 13.831], [-2.749, 8.817, 13.604], [2.951, 8.797, 13.613], [3.594, 6.287, 14.182], [-1.981, 6.066, 14.246], [0.382, 5.644, 16.254], [-0.44, 3.17, 15.917], [3.519, 8.567, 16.397], [2.792, 6.156, 16.13], [-1.29, 7.601, 16.242], [-2.054, 5.178, 16.112], [1.873, 10.455, 16.22], [1.116, 8.071, 16.202], [-2.944, 9.498, 16.38], [-3.732, 7.135, 16.239], [0.273, 12.431, 16.228], [-0.564, 10.001, 15.913], [1.982, 3.689, 16.249], [-5.339, 9.021, 16.208], [-1.335, 14.377, 16.241], [-2.138, 11.919, 16.277], [1.409, 6.668, 18.246], [0.589, 4.225, 18.227], [-0.167, 1.867, 18.27], [3.81, 7.122, 18.306], [-0.251, 8.632, 18.213], [-1.014, 6.169, 18.262], [-1.792, 3.773, 18.152], [2.158, 9.097, 18.316], [-1.849, 10.542, 18.287], [-2.648, 8.08, 18.317], [-3.416, 5.674, 18.247], [0.53, 11.006, 18.222], [-3.513, 12.49, 18.253], [-4.296, 10.065, 18.313], [-5.08, 7.639, 18.279], [-1.075, 12.96, 18.272], [2.443, 7.678, 20.321], [1.659, 5.258, 20.321], [0.875, 2.838, 20.321], [0.091, 0.418, 20.321], [0.811, 9.614, 20.321], [0.027, 7.194, 20.321], [-0.757, 4.774, 20.321], [-1.541, 2.354, 20.321], [-0.82, 11.55, 20.321], [-1.605, 9.13, 20.321], [-2.389, 6.71, 20.321], [-3.173, 4.29, 20.321], [-2.452, 13.486, 20.321], [-3.237, 11.066, 20.321], [-4.021, 8.646, 20.321], [-4.805, 6.226, 20.321], [0.31, 5.742, 22.377], [-0.474, 3.322, 22.377], [3.51, 8.646, 22.377], [2.726, 6.226, 22.377], [-1.322, 7.678, 22.377], [-2.106, 5.258, 22.377], [1.878, 10.582, 22.377], [1.094, 8.162, 22.377], [-2.954, 9.614, 22.377], [-3.738, 7.194, 22.377], [0.246, 12.518, 22.377], [-0.538, 10.098, 22.377], [1.942, 3.806, 22.377], [-5.37, 9.13, 22.377], [-1.386, 14.454, 22.377], [-2.17, 12.034, 22.377]]}, "structure_relaxed_by_DFT": {"cell_angstrom": [[4.769, 7.744, 0.0], [-6.528, 7.744, 0.0], [0.0, 0.0, 27.877]], "elements": ["O", "O", "Y", "Y", "O", "O", "Si", "Si", "O", "O", "O", "O", "O", "O", "Si", "Si", "O", "O", "Y", "Y", "O", "O", "O", "O", "Y", "Y", "O", "O", "Si", "Si", "O", "O", "O", "O", "O", "O", "Si", "Si", "O", "O", "Y", "Y", "O", "O", "O", "O", "Y", "Y", "O", "O", "Si", "Si", "O", "O", "O", "O", "O", "O", "Si", "Si", "O", "O", "Y", "Y", "O", "O", "Cu", "Cu", "Cu", "Cu", "Cu", "Cu", "Cu", "Cu", "Cu", "Cu", "Cu", "Cu", "Cu", "Cu", "Cu", "Cu", "Cu", "Cu", "Cu", "Cu", "Cu", "Cu", "Cu", "Cu", "Cu", "Cu", "Cu", "Cu", "Cu", "Cu", "Cu", "Cu", "Cu", "Cu", "Cu", "Cu", "Cu", "Cu", "Cu", "Cu", "Cu", "Cu", "Cu", "Cu", "Cu", "Cu", "Cu", "Cu", "Cu", "Cu", "Cu", "Cu", "Cu", "Cu", "Cu", "Cu", "Cu", "Cu", "Cu", "Cu", "Cu", "Cu", "Cu", "Cu"], "positions_angstrom": [[1.172, 7.568, 5.5], [-4.476, 7.568, 5.5], [1.743, 5.251, 6.072], [-3.905, 5.251, 6.072], [0.054, 3.976, 5.797], [-0.826, 11.721, 5.797], [-3.348, 8.263, 6.473], [2.3, 8.263, 6.473], [-2.454, 6.92, 6.782], [3.194, 6.92, 6.782], [-2.076, 9.35, 6.3], [-1.197, 1.606, 6.3], [-3.368, 11.599, 6.63], [-2.489, 3.855, 6.63], [-1.887, 11.01, 6.777], [-1.007, 3.266, 6.777], [-4.32, 8.92, 7.596], [1.328, 8.92, 7.596], [-0.486, 7.64, 7.173], [-6.134, 7.64, 7.173], [0.812, 6.021, 7.923], [-4.836, 6.021, 7.923], [-0.431, 3.315, 8.317], [-1.31, 11.06, 8.317], [1.426, 2.353, 9.202], [0.546, 10.097, 9.202], [-1.005, 8.388, 9.217], [-0.126, 0.644, 9.217], [1.464, 5.828, 9.404], [-4.184, 5.828, 9.404], [2.34, 4.454, 9.479], [-3.308, 4.454, 9.479], [2.429, 7.075, 9.834], [-3.219, 7.075, 9.834], [-3.128, 9.659, 10.262], [2.521, 9.655, 10.242], [-2.24, 8.296, 10.276], [3.41, 8.296, 10.274], [0.185, 5.726, 10.426], [-0.687, 13.474, 10.436], [-2.209, 11.729, 10.28], [-1.335, 3.975, 10.282], [0.448, 2.986, 11.245], [-0.439, 10.712, 11.244], [-1.607, 8.046, 11.764], [4.072, 8.055, 11.755], [-0.336, 6.418, 12.485], [-1.19, 14.169, 12.498], [-2.95, 12.812, 12.008], [-2.106, 5.08, 11.971], [0.888, 3.07, 12.815], [0.068, 10.753, 12.796], [-4.3, 10.006, 13.078], [1.473, 10.051, 12.99], [1.234, 4.689, 13.211], [0.334, 12.38, 13.235], [1.696, 7.074, 12.692], [-3.92, 7.024, 12.804], [2.526, 5.715, 13.047], [-3.113, 5.636, 13.099], [-1.062, 10.207, 13.813], [-0.333, 2.678, 13.8], [-2.744, 8.801, 13.611], [2.946, 8.786, 13.612], [3.588, 6.32, 14.15], [-2.003, 6.125, 14.208], [0.386, 5.656, 16.246], [-0.43, 3.186, 15.931], [3.535, 8.574, 16.386], [2.793, 6.161, 16.138], [-1.278, 7.618, 16.257], [-2.05, 5.186, 16.104], [1.889, 10.471, 16.218], [1.129, 8.089, 16.22], [-2.94, 9.511, 16.37], [-3.717, 7.141, 16.247], [0.282, 12.437, 16.231], [-0.548, 10.012, 15.932], [1.989, 3.697, 16.246], [-5.328, 9.026, 16.2], [-1.319, 14.387, 16.244], [-2.129, 11.934, 16.261], [1.41, 6.671, 18.244], [0.592, 4.231, 18.22], [-0.163, 1.868, 18.258], [3.814, 7.13, 18.291], [-0.245, 8.638, 18.224], [-1.014, 6.176, 18.25], [-1.791, 3.778, 18.159], [2.166, 9.1, 18.308], [-1.848, 10.544, 18.271], [-2.645, 8.089, 18.31], [-3.416, 5.688, 18.241], [0.536, 11.01, 18.218], [-3.506, 12.493, 18.243], [-4.294, 10.066, 18.301], [-5.075, 7.646, 18.277], [-1.076, 12.964, 18.262], [2.437, 7.674, 20.301], [1.653, 5.254, 20.301], [0.869, 2.834, 20.301], [0.084, 0.414, 20.301], [0.805, 9.61, 20.301], [0.021, 7.19, 20.301], [-0.763, 4.77, 20.301], [-1.548, 2.35, 20.301], [-0.827, 11.546, 20.301], [-1.611, 9.126, 20.301], [-2.395, 6.706, 20.301], [-3.179, 4.286, 20.301], [-2.459, 13.482, 20.301], [-3.243, 11.062, 20.301], [-4.027, 8.642, 20.301], [-4.811, 6.222, 20.301], [0.303, 5.738, 22.356], [-0.481, 3.318, 22.356], [3.504, 8.642, 22.356], [2.72, 6.222, 22.356], [-1.328, 7.674, 22.356], [-2.113, 5.254, 22.356], [1.872, 10.578, 22.356], [1.088, 8.158, 22.356], [-2.96, 9.61, 22.356], [-3.744, 7.19, 22.356], [0.24, 12.514, 22.356], [-0.544, 10.094, 22.356], [1.935, 3.802, 22.356], [-5.376, 9.126, 22.356], [-1.392, 14.451, 22.356], [-2.176, 12.03, 22.356]]}, "run_times": ["search of a film's placings with PET-MAD (130 atoms): 279 s on 16 vCPUs (AMD EPYC).", "r²SCAN+rVV10 relaxation of a slab, 5 runs (64 to 130 atoms): 58 to 474 s each on 16 vCPUs (AMD EPYC, Intel Xeon).", "r²SCAN+rVV10 levels of a slab (130 atoms): 154 s on 16 vCPUs (Intel Xeon)."]}